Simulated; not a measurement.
{"formula": "K4ScNp3S8", "space_group": "R-3m", "property": "magnetic ground state among collinear orders", "method": {"name": "r²SCAN+rVV10", "program": "dft", "known_error": "On compounds of Ce, Yb and the actinides in our tests, it told rightly whether a magnet has a net moment or is an antiferromagnet in 29 of 41, and gave moments to 30 of 43 that have no magnetic order."}, "notes": ["The moments are spins alone, and a site's is that within a sphere whose radius is about 0.4 of its atom's shortest bond.", "A label such as S1 counts that element's sites, in the structure's order.", "The values with spin–orbit coupling rest on a further run, with no atom moved and the spins started along c. All the others leave it out. A small change in an actinide's spin doesn't show that the coupling matters little.", "A partly filled 5f shell has several states in r²SCAN, and a calculation can end in one that is up to 0.1 eV per atom above the lowest, with another gap and another ranking of the magnetic orders.", "The moments on neptunium are the spins alone, without the orbital moment, which opposes the spin and is usually as large or larger. The real moments on neptunium, and their order, may be quite different, or they may vanish.", "r²SCAN puts the filled 5f levels of neptunium too high and the empty ones too low, so the real gap may be much wider than r²SCAN's.", "The ground state's two gaps alone don't show whether spin–orbit coupling has inverted the bands.", "With spin–orbit coupling a gap in r²SCAN+rVV10 is usually too narrow, unless the bands are inverted, so it needn't be nearer the real one than the gap without."], "caution": "Some of these results are doubtful; see the notes after them.", "structure": {"cell": {"a": 8.139, "c": 21.72}, "sites": [["K", "3a", 0, 0, 0], ["K", "9e", 0.5, 0, 0], ["Sc", "3b", 0, 0, 0.5], ["Np", "9d", 0.5, 0, 0.5], ["S", "6c", 0, 0, 0.2364], ["S", "18h", 0.1584, 0.8416, 0.5672]], "relaxed_in": "r²SCAN+rVV10", "starting_structure": "a calculated one from the Alexandria database"}, "values": {"magnetic_order": "ferromagnetic", "kind_of_order_is_decided_in_this_method": false, "net_moment_μB_per_formula_unit": 12.0, "magnetisation_T": 0.34, "site_moments_μB": {"Sc": 0.06, "Np": 3.62, "S1": -0.05}, "with_spin_orbit": {"sizes_of_spin_moments_μB": {"Np": 3.48}, "net_spin_moment_μB_per_formula_unit": 11.63}, "without_it_on_the_same_k_points": {"sizes_of_spin_moments_μB": {"Np": 3.63}, "net_spin_moment_μB_per_formula_unit": 12.0}, "list_of_orders": null}, "ground_state": {"method": "r²SCAN+rVV10", "program": "dft", "energy_above_hull_meV_per_atom": 12}, "notes_on_the_results": {"notes": ["The magnetic order is undecided, since the lowest states are too close to rank with confidence. One of them has opposed spins and no net moment, and the values are for another.", "This is the lowest state found from six collinear starts. With the full k-points, and relaxed only where that promised a gain, the best other state lies within 0.1 meV per Np of it. The gap depends on the order: in r²SCAN+rVV10 and on the same k-points, another state, with opposed spins and no net moment, has a gap that is 0.13 eV wider.", "The runs that ranked the magnetic orders may have filled the f orbitals differently, so the energies of the first, rougher runs aren't listed.", "A run with spin–orbit coupling can settle in several states, so it was started both afresh and from the saved density of a run without the coupling. The start from the density gives the values with the coupling, since it ended 16 meV per Np atom below the fresh start, which had a gap of 0.05 eV. These starts can't rule out a still lower state. Each run that read the density was on the DFT code, and its time includes a repeat of the run that saved it."]}}